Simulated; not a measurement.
{"material": "La₀.₅Bi₀.₅ScO₃/BaTiO₃ on Ca₀.₅Pb₀.₅Zr₀.₇₅Ti₀.₂₅O₃(001)", "family": "junctions of perovskite oxides", "design": {"substrate": "Ca0.5Pb0.5Zr0.75Ti0.25O3", "face": "001", "first": "La0.5Bi0.5ScO3", "second": "BaTiO3"}, "junction": "La₀.₅Bi₀.₅ScO₃/BaTiO₃ on Ca₀.₅Pb₀.₅Zr₀.₇₅Ti₀.₂₅O₃(001)", "structure": "perovskite", "substrate": "Ca₀.₅Pb₀.₅Zr₀.₇₅Ti₀.₂₅O₃", "face": "(001)", "method": {"program": "dft", "version": "0.2.0 for most permittivities and relaxations of superlattices", "settings": "PAW at 520 eV. Each layer is relaxed in r²SCAN as a strained bulk crystal. Its band edges are those of a dielectric-dependent hybrid, which is PBE0 with its share of exact exchange set once to the inverse of the layer's electronic permittivity in r²SCAN. r²SCAN adds the shifts from a finer k-mesh and from spin–orbit coupling. The potentials at the atoms of an r²SCAN superlattice line up the two layers, whose middles are held while the interfaces relax, and the barriers are the mean of its two interfaces'."}, "check_against_measurements": {"summary": "The barrier for holes was compared with five measured junctions (Schafranek et al., 2011; Treske et al., 2015; Baniecki et al., 2017; Kim et al., 2019; Hoffmann et al., 2026), which are too few for a verdict. Two of the five are photoemission values that their authors think 0.3 and 0.4 eV too small, and two more junctions were left out since laboratories disagree. Its mean error was 0.58 eV in a value, more than the measured values' mean size of 0.34 eV, and 0.43 eV in a change between two junctions, which beats predicting no change (0.73 eV) only through one of the five. Two barriers calculated as 1.1 eV were measured as 0.16 and 0.30 eV, and one calculated as −0.54 eV as 0.15 eV. HSE06, which hadn't been chosen beforehand, did better on the same five, with 0.37 eV in a value and 0.16 eV in a change. The barrier for electrons did worse than predicting no change, with a mean error of 1.2 eV on six junctions, whose values were derived from valence offsets and gaps, or from tunnelling fits that their authors call underestimates (Kim et al., 2017 and 2019; Cho et al., 2021). Alloys and the gaps are unchecked.", "properties": {"barrier for holes": {"bar": "missed, with too few cases, an error in a change of 0.43 eV, against a bar of 0.35 and 0.73 for predicting no change, and an error in a value of 0.58 eV, against a bar of 0.17", "least_change_taken_as_resolved": "0.75 eV"}}, "failed": {"barrier for electrons": "an error in a change of 0.83 eV, against a bar of 0.13 and 0.27 for predicting no change"}}, "warnings": "An alloy is one small ordered cell, the interfaces are undoped, and the atoms don't vibrate. Whether a layer could be grown, or would relax its strain, separate or take another structure, is untested. Each bulk layer keeps a centre of inversion, so a ferroelectric is calculated unpolarised. The superlattice's free planes can polarise. In five junctions with a titanate, barring their moves in the plane changed the r²SCAN line-up by up to 0.05 eV. Relaxed in the DFT code's r²SCAN, eleven alloys' lattice constants lay from 0.1% below to 0.8% above the interpolated ones, so an alloy's strains can be out by that much. Two B cations in equal amounts are in rock-salt order, whose gap may be far from a random alloy's. The layers share an AO plane at one interface and a BO₂ plane at the other, and the barriers are the mean of the two. Those planes leave no charge even where the cations' valences differ, so any electron gas is left out.", "definitions": "The barrier for electrons is the second layer's conduction edge less the first's, and that for holes is the first's valence edge less the second's. Of the four methods, the last is the result, and the only one that the check against measurements speaks of. The substrate only sets the lattice in the plane. Strain is positive under tension, against a lattice that in an alloy is interpolated linearly between calculated ones.", "barriers_from_the_first_layer_into_the_second_eV": {"r²SCAN": {"electrons": -1.976, "holes": 0.582}, "HSE06": {"electrons": -1.905, "holes": 0.833}, "dielectric-dependent hybrid": {"electrons": -1.985, "holes": 0.641}, "that hybrid with spin–orbit coupling": {"electrons": -1.324, "holes": 0.636}}, "calculated_alignment": "staggered (type II)", "layers": [{"material": "La₀.₅Bi₀.₅ScO₃", "is_an_ordered_model_of_an_alloy": true, "strains_along_the_cell_vectors_in_the_plane_percent": [-0.44, -0.44], "principal_strains_in_the_plane_percent": [-0.44, -0.44], "strain_along_the_growth_percent": 0.53, "mean_bonds_A": {"Sc–O": 2.11}, "mean_B_O_B_angles_degrees": {"in the plane": 146.0, "across the plane": 146.7}, "electronic_permittivity_r2scan": 5.33, "share_of_exact_exchange": 0.188, "orbitals_of_the_edges_r2scan": {"valence": {"O 2p": 0.799, "La 5d": 0.007, "La 4f": 0.01, "Bi 6s": 0.164, "Bi 6p": 0.013}, "conduction": {"O 2s": 0.058, "O 2p": 0.151, "Sc 3d": 0.209, "La 5d": 0.021, "La 4f": 0.03, "Bi 6p": 0.518}}, "gap_eV": {"r²SCAN": 3.519, "HSE06": 4.247, "dielectric-dependent hybrid": 4.5, "that hybrid with spin–orbit coupling": 3.833}, "structure_before_relaxing_A": {"symbols": ["O", "O", "O", "O", "O", "O", "O", "O", "O", "O", "O", "O", "Sc", "Sc", "Sc", "Sc", "La", "Bi", "La", "Bi"], "cell": [[5.69, 0.0, 0.0], [0.0, 5.69, 0.0], [0.0, 0.0, 8.103287]], "positions": [[1.28025, 1.56475, -0.202588], [4.12525, 1.28025, 0.202588], [1.56475, 4.40975, -0.202588], [4.40975, 4.12525, 0.202588], [0.284492, 0.0, 2.025822], [2.560508, 2.845, 2.025822], [1.28025, 1.56475, 4.254232], [4.12525, 1.28025, 3.849056], [1.56475, 4.40975, 4.254232], [4.40975, 4.12525, 3.849056], [-0.284492, 0.0, 6.077465], [3.129492, 2.845, 6.077465], [0.0, 0.0, 0.0], [2.845, 2.845, 0.0], [0.0, 0.0, 4.051644], [2.845, 2.845, 4.051644], [2.845, 0.0, 2.025822], [0.0, 2.845, 2.025822], [2.845, 0.0, 6.077465], [0.0, 2.845, 6.077465]]}, "structure_after_relaxing_A": {"symbols": ["O", "O", "O", "O", "O", "O", "O", "O", "O", "O", "O", "O", "Sc", "Sc", "Sc", "Sc", "La", "Bi", "La", "Bi"], "cell": [[5.69, 0.0, 0.0], [0.0, 5.69, 0.0], [0.0, 0.0, 8.125013]], "positions": [[1.129212, 1.720263, 7.622604], [3.933672, 1.10186, 0.347075], [1.756328, 4.58814, 7.777938], [4.560788, 3.969737, 0.502409], [0.535449, 0.190323, 2.031253], [2.213805, 2.985407, 2.031253], [1.129212, 1.720263, 4.564915], [3.933672, 1.10186, 3.715432], [1.756328, 4.58814, 4.409581], [4.560788, 3.969737, 3.560098], [5.154551, -0.190323, 6.09376], [3.476195, 2.704593, 6.09376], [-0.0, 0.0, 0.0], [2.845, 2.845, 0.0], [-0.0, 0.0, 4.062507], [2.845, 2.845, 4.062507], [2.880016, -0.226642, 2.031253], [-0.060853, 2.660918, 2.031253], [2.809984, 0.226642, 6.09376], [0.060853, 3.029082, 6.09376]]}}, {"material": "BaTiO₃", "is_an_ordered_model_of_an_alloy": false, "strains_along_the_cell_vectors_in_the_plane_percent": [0.73, 0.73], "principal_strains_in_the_plane_percent": [0.73, 0.73], "strain_along_the_growth_percent": -0.51, "mean_bonds_A": {"Ti–O": 2.003}, "mean_B_O_B_angles_degrees": {"in the plane": 179.9, "across the plane": 179.9}, "electronic_permittivity_r2scan": 6.06, "share_of_exact_exchange": 0.165, "orbitals_of_the_edges_r2scan": {"valence": {"O 2p": 1.0}, "conduction": {"Ti 3d": 1.0}}, "gap_eV": {"r²SCAN": 2.125, "HSE06": 3.175, "dielectric-dependent hybrid": 3.157, "that hybrid with spin–orbit coupling": 3.146}, "structure_before_relaxing_A": {"symbols": ["O", "O", "O", "O", "O", "O", "O", "O", "O", "O", "O", "O", "Ti", "Ti", "Ti", "Ti", "Ba", "Ba", "Ba", "Ba"], "cell": [[5.69, 0.0, 0.0], [0.0, 5.69, 0.0], [0.0, 0.0, 7.953415]], "positions": [[1.28025, 1.56475, -0.198858], [4.12525, 1.28025, 0.198858], [1.56475, 4.40975, -0.198858], [4.40975, 4.12525, 0.198858], [0.284468, 0.0, 1.988354], [2.560532, 2.845, 1.988354], [1.28025, 1.56475, 4.175565], [4.12525, 1.28025, 3.77785], [1.56475, 4.40975, 4.175565], [4.40975, 4.12525, 3.77785], [-0.284468, 0.0, 5.965061], [3.129468, 2.845, 5.965061], [0.0, 0.0, 0.0], [2.845, 2.845, 0.0], [0.0, 0.0, 3.976707], [2.845, 2.845, 3.976707], [2.845, 0.0, 1.988354], [0.0, 2.845, 1.988354], [2.845, 0.0, 5.965061], [0.0, 2.845, 5.965061]]}, "structure_after_relaxing_A": {"symbols": ["O", "O", "O", "O", "O", "O", "O", "O", "O", "O", "O", "O", "Ti", "Ti", "Ti", "Ti", "Ba", "Ba", "Ba", "Ba"], "cell": [[5.69, 0.0, 0.0], [0.0, 5.69, 0.0], [0.0, 0.0, 7.947437]], "positions": [[1.421948, 1.423085, 7.945659], [4.266948, 1.421915, 0.001779], [1.423052, 4.268085, 7.945659], [4.268052, 4.266915, 0.001779], [0.002296, 0.000144, 1.986859], [2.842704, 2.845144, 1.986859], [1.421948, 1.423085, 3.975497], [4.266948, 1.421915, 3.97194], [1.423052, 4.268085, 3.975497], [4.268052, 4.266915, 3.97194], [5.687704, -0.000144, 5.960578], [2.847296, 2.844856, 5.960578], [0.0, 0.0, 0.0], [2.845, 2.845, 0.0], [0.0, 0.0, 3.973719], [2.845, 2.845, 3.973719], [2.845144, -0.000121, 1.986859], [-0.000144, 2.844879, 1.986859], [2.844856, 0.000121, 5.960578], [0.000144, 2.845121, 5.960578]]}}], "superlattice": {"thicknesses_A": {"BaTiO₃": 21.9, "La₀.₅Bi₀.₅ScO₃": 26.4}, "atoms_held": [1, 3, 6, 8, 11, 14, 17, 20, 23, 26, 29, 31, 34, 36, 39, 42, 45, 48, 51, 53, 56, 59, 63, 66, 70, 73, 76, 79, 82, 85, 89, 92, 95, 98, 102, 105, 108, 111, 115, 118], "structure_before_relaxing_A": {"symbols": ["O", "O", "O", "O", "O", "O", "O", "O", "O", "O", "O", "O", "O", "O", "O", "O", "O", "O", "O", "O", "O", "O", "O", "O", "O", "O", "O", "O", "O", "O", "O", "O", "O", "Ti", "Ti", "Ti", "Ti", "Ti", "Ti", "Ti", "Ti", "Ti", "Ti", "Ti", "Ba", "Ba", "Ba", "Ba", "Ba", "Ba", "Ba", "Ba", "Ba", "Ba", "Ba", "O", "O", "O", "O", "O", "O", "O", "O", "O", "O", "O", "O", "O", "O", "O", "O", "O", "O", "O", "O", "O", "O", "O", "O", "O", "O", "O", "O", "O", "O", "O", "O", "O", "O", "O", "O", "O", "O", "O", "Sc", "Sc", "Sc", "Sc", "Sc", "Sc", "Sc", "Sc", "Sc", "Sc", "Sc", "Sc", "Sc", "La", "La", "La", "Bi", "Bi", "Bi", "La", "La", "La", "La", "Bi", "Bi", "Bi"], "cell": [[5.69, 0.0, 0.0], [0.0, 5.69, 0.0], [0.0, 0.0, 48.261744]], "positions": [[1.421948, 1.423085, 48.259966], [1.421948, 1.423085, 7.945659], [1.421948, 1.423085, 15.893096], [4.266948, 1.421915, 7.949216], [4.266948, 1.421915, 15.896653], [1.423052, 4.268085, 48.259966], [1.423052, 4.268085, 7.945659], [1.423052, 4.268085, 15.893096], [4.268052, 4.266915, 7.949216], [4.268052, 4.266915, 15.896653], [0.002296, 0.000144, 1.986859], [0.002296, 0.000144, 9.934296], [0.002296, 0.000144, 17.881733], [2.842704, 2.845144, 1.986859], [2.842704, 2.845144, 9.934296], [2.842704, 2.845144, 17.881733], [1.421948, 1.423085, 3.975497], [1.421948, 1.423085, 11.922934], [1.421948, 1.423085, 19.870371], [4.266948, 1.421915, 3.97194], [4.266948, 1.421915, 11.919377], [4.266948, 1.421915, 19.866814], [1.423052, 4.268085, 3.975497], [1.423052, 4.268085, 11.922934], [1.423052, 4.268085, 19.870371], [4.268052, 4.266915, 3.97194], [4.268052, 4.266915, 11.919377], [4.268052, 4.266915, 19.866814], [5.687704, 5.689856, 5.960578], [5.687704, 5.689856, 13.908015], [2.847296, 2.844856, 5.960578], [2.847296, 2.844856, 13.908015], [2.847296, 2.844856, 21.855452], [0.0, 0.0, -0.0], [0.0, 0.0, 7.947437], [0.0, 0.0, 15.894874], [2.845, 2.845, 7.947437], [2.845, 2.845, 15.894874], [0.0, 0.0, 3.973719], [0.0, 0.0, 11.921156], [0.0, 0.0, 19.868593], [2.845, 2.845, 3.973719], [2.845, 2.845, 11.921156], [2.845, 2.845, 19.868593], [2.845144, 5.689879, 1.986859], [2.845144, 5.689879, 9.934296], [2.845144, 5.689879, 17.881733], [5.689856, 2.844879, 1.986859], [5.689856, 2.844879, 9.934296], [5.689856, 2.844879, 17.881733], [2.844856, 0.000121, 5.960578], [2.844856, 0.000121, 13.908015], [0.000144, 2.845121, 5.960578], [0.000144, 2.845121, 13.908015], [0.000144, 2.845121, 21.855452], [1.129212, 1.720263, 23.384296], [1.129212, 1.720263, 31.509309], [1.129212, 1.720263, 39.634322], [3.933672, 1.10186, 24.23378], [3.933672, 1.10186, 32.358793], [3.933672, 1.10186, 40.483806], [3.933672, 1.10186, 0.347075], [1.756328, 4.58814, 23.53963], [1.756328, 4.58814, 31.664643], [1.756328, 4.58814, 39.789656], [4.560788, 3.969737, 24.389114], [4.560788, 3.969737, 32.514127], [4.560788, 3.969737, 40.63914], [4.560788, 3.969737, 0.502409], [0.535449, 0.190323, 25.917958], [0.535449, 0.190323, 34.042971], [0.535449, 0.190323, 42.167984], [2.213805, 2.985407, 25.917958], [2.213805, 2.985407, 34.042971], [2.213805, 2.985407, 42.167984], [1.129212, 1.720263, 28.45162], [1.129212, 1.720263, 36.576633], [1.129212, 1.720263, 44.701646], [3.933672, 1.10186, 27.602137], [3.933672, 1.10186, 35.72715], [3.933672, 1.10186, 43.852163], [1.756328, 4.58814, 28.296286], [1.756328, 4.58814, 36.421299], [1.756328, 4.58814, 44.546312], [4.560788, 3.969737, 27.446803], [4.560788, 3.969737, 35.571816], [4.560788, 3.969737, 43.696829], [5.154551, 5.499677, 21.855452], [5.154551, 5.499677, 29.980465], [5.154551, 5.499677, 38.105478], [5.154551, 5.499677, 46.230491], [3.476195, 2.704593, 29.980465], [3.476195, 2.704593, 38.105478], [3.476195, 2.704593, 46.230491], [0.0, 0.0, 23.886705], [0.0, 0.0, 32.011718], [0.0, 0.0, 40.136731], [2.845, 2.845, 23.886705], [2.845, 2.845, 32.011718], [2.845, 2.845, 40.136731], [2.845, 2.845, -0.0], [0.0, 0.0, 27.949212], [0.0, 0.0, 36.074225], [0.0, 0.0, 44.199238], [2.845, 2.845, 27.949212], [2.845, 2.845, 36.074225], [2.845, 2.845, 44.199238], [2.880016, 5.463358, 25.917958], [2.880016, 5.463358, 34.042971], [2.880016, 5.463358, 42.167984], [5.629147, 2.660918, 25.917958], [5.629147, 2.660918, 34.042971], [5.629147, 2.660918, 42.167984], [2.809984, 0.226642, 21.855452], [2.809984, 0.226642, 29.980465], [2.809984, 0.226642, 38.105478], [2.809984, 0.226642, 46.230491], [0.060853, 3.029082, 29.980465], [0.060853, 3.029082, 38.105478], [0.060853, 3.029082, 46.230491]]}, "structure_after_relaxing_A": {"symbols": ["O", "O", "O", "O", "O", "O", "O", "O", "O", "O", "O", "O", "O", "O", "O", "O", "O", "O", "O", "O", "O", "O", "O", "O", "O", "O", "O", "O", "O", "O", "O", "O", "O", "Ti", "Ti", "Ti", "Ti", "Ti", "Ti", "Ti", "Ti", "Ti", "Ti", "Ti", "Ba", "Ba", "Ba", "Ba", "Ba", "Ba", "Ba", "Ba", "Ba", "Ba", "Ba", "O", "O", "O", "O", "O", "O", "O", "O", "O", "O", "O", "O", "O", "O", "O", "O", "O", "O", "O", "O", "O", "O", "O", "O", "O", "O", "O", "O", "O", "O", "O", "O", "O", "O", "O", "O", "O", "O", "O", "Sc", "Sc", "Sc", "Sc", "Sc", "Sc", "Sc", "Sc", "Sc", "Sc", "Sc", "Sc", "Sc", "La", "La", "La", "Bi", "Bi", "Bi", "La", "La", "La", "La", "Bi", "Bi", "Bi"], "cell": [[5.69, 0.0, 0.0], [0.0, 5.69, 0.0], [0.0, 0.0, 48.261744]], "positions": [[1.295264, 1.43633, 47.958452], [1.421948, 1.423085, 7.945659], [1.353848, 1.395199, 15.896044], [4.266948, 1.421915, 7.949216], [4.205074, 1.453074, 15.916958], [1.519605, 4.433458, 47.927336], [1.423052, 4.268085, 7.945659], [1.357733, 4.296693, 15.889171], [4.268052, 4.266915, 7.949216], [4.205581, 4.239275, 15.914006], [0.085663, -0.017135, 1.935608], [0.002296, 0.000144, 9.934296], [-0.005254, -0.012049, 17.897707], [2.780622, 2.809705, 2.051081], [2.842704, 2.845144, 9.934296], [2.761751, 2.850215, 17.876809], [1.402641, 1.341541, 3.998209], [1.421948, 1.423085, 11.922934], [1.394583, 1.356077, 19.984322], [4.314865, 1.349749, 3.948432], [4.266948, 1.421915, 11.919377], [4.218295, 1.449604, 19.802485], [1.435333, 4.204511, 3.997381], [1.423052, 4.268085, 11.922934], [1.386965, 4.3165, 19.988464], [4.240096, 4.210647, 3.950969], [4.268052, 4.266915, 11.919377], [4.16623, 4.278187, 19.854472], [5.681341, 5.669908, 5.961463], [5.687704, 5.689856, 13.908015], [2.854732, 2.821806, 5.984159], [2.847296, 2.844856, 13.908015], [2.959658, 2.712988, 21.788482], [-0.046062, 0.061373, -0.018073], [0.0, 0.0, 7.947437], [0.119726, 0.000418, 15.900448], [2.845, 2.845, 7.947437], [2.959973, 2.848872, 15.906698], [0.014588, 0.109789, 3.991198], [0.0, 0.0, 11.921156], [0.087926, 0.016279, 19.897758], [2.836167, 2.965376, 3.956435], [2.845, 2.845, 11.921156], [2.967452, 2.872332, 19.886733], [2.845194, 5.701101, 1.982585], [2.845144, 5.689879, 9.934296], [2.875917, 5.699425, 17.876326], [5.689584, 2.857702, 1.992202], [5.689856, 2.844879, 9.934296], [5.730911, 2.849771, 17.888927], [2.85066, 0.01828, 5.977405], [2.844856, 0.000121, 13.908015], [-0.002611, 2.862495, 5.97785], [0.000144, 2.845121, 13.908015], [0.031595, 2.894358, 21.877872], [1.175278, 1.668701, 23.769201], [1.129212, 1.720263, 31.509309], [1.132867, 1.718187, 39.623109], [3.958744, 1.056792, 24.036432], [3.933672, 1.10186, 32.358793], [3.927903, 1.108452, 40.484757], [4.197617, 1.216908, 0.00396], [1.831826, 4.614581, 23.540601], [1.756328, 4.58814, 31.664643], [1.746609, 4.586019, 39.777791], [4.595107, 3.934145, 24.337967], [4.560788, 3.969737, 32.514127], [4.545942, 3.985083, 40.665968], [4.493905, 4.124686, 0.025715], [0.519722, 0.101822, 25.95306], [0.535449, 0.190323, 34.042971], [0.532502, 0.176236, 42.146685], [2.24947, 3.041555, 25.942327], [2.213805, 2.985407, 34.042971], [2.205261, 2.999739, 42.153048], [1.133949, 1.718431, 28.436561], [1.129212, 1.720263, 36.576633], [1.167032, 1.686932, 44.678816], [3.920558, 1.089078, 27.591479], [3.933672, 1.10186, 35.72715], [3.928725, 1.087007, 43.89114], [1.748516, 4.572785, 28.331048], [1.756328, 4.58814, 36.421299], [1.784196, 4.623069, 44.497546], [4.55927, 3.972036, 27.444693], [4.560788, 3.969737, 35.571816], [4.602102, 3.946992, 43.771408], [5.392502, 5.675911, 21.785293], [5.149803, 5.500765, 29.988384], [5.154551, 5.499677, 38.105478], [5.268503, 5.447167, 46.207505], [3.486822, 2.700721, 29.985264], [3.476195, 2.704593, 38.105478], [3.350331, 2.796371, 46.180258], [0.080455, -0.025735, 23.943465], [0.0, 0.0, 32.011718], [-0.002066, 0.012246, 40.127853], [2.821369, 2.814016, 23.924772], [2.845, 2.845, 32.011718], [2.838496, 2.848819, 40.129163], [2.840987, 2.884089, -0.061522], [-0.005307, -0.012407, 27.967714], [0.0, 0.0, 36.074225], [0.037783, 0.052637, 44.152543], [2.878358, 2.858243, 27.969237], [2.845, 2.845, 36.074225], [2.776043, 2.828472, 44.17843], [2.909502, 5.479831, 25.894789], [2.880016, 5.463358, 34.042971], [2.882427, 5.471917, 42.173574], [5.71276, 2.655454, 25.897316], [5.629147, 2.660918, 34.042971], [5.615121, 2.70006, 42.189016], [2.914519, 0.14139, 21.862777], [2.808772, 0.229078, 29.98406], [2.809984, 0.226642, 38.105478], [2.772253, 0.202663, 46.197245], [0.081202, 3.029776, 29.971609], [0.060853, 3.029082, 38.105478], [-0.146004, 3.217956, 46.301213]]}}, "run_times": ["r²SCAN relaxation of a strained layer in the DFT code, 4 runs (20 atoms): 31 to 75 s each on 16 vCPUs (AMD EPYC, Intel Xeon).", "r²SCAN bands and permittivity of a strained layer in the DFT code, 2 runs (20 atoms): 122 to 133 s each on 16 vCPUs (AMD EPYC).", "r²SCAN, HSE06, dielectric-dependent hybrid and spin–orbit levels of a strained layer in the DFT code, 2 runs (20 atoms): 124 to 152 s each on 16 vCPUs (AMD EPYC).", "r²SCAN relaxation of the superlattice (120 atoms): 508 s on 16 vCPUs (AMD EPYC)."]}